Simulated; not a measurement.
{"formula": "CdThF6", "space_group": "Fm-3m", "property": "refractive index and optical absorption", "method": {"name": "r²SCAN by independent particles, moved to HSE06's gap, without excitons, local fields, phonons or spin–orbit coupling", "program": "dft", "known_error": "In our tests on 54 crystals with direct gaps over 1.2 eV, it missed the refractive index measured below the gap by 3% on average, while Abbe numbers were about a quarter too high, and absorption near the edge was often only half the measured."}, "notes": ["The onsets rest on HSE06's gap, which is too narrow in such halides, and leave out excitons, which lower a real edge and so take back part of that error. In our tests on five, that gap lay from 1.5 eV under the measured edge of absorption to 0.3 above it.", "Coordinates of k are in the reciprocal axes of the conventional cell.", "The remaining notes are on the crystal's structure and ground state.", "The gap of a halide in r²SCAN is typically 25 to 35% too narrow, by our tests.", "With spin–orbit coupling a gap in r²SCAN is usually too narrow, so it needn't be nearer the real one than the gap without."], "caution": "Some of these results are doubtful; see the notes after them.", "structure": {"cell": {"a": 8.914}, "sites": [["Cd", "4a", 0, 0, 0], ["Th", "4b", 0.5, 0.5, 0.5], ["F", "24e", 0.2493, 0, 0]], "relaxed_in": "r²SCAN", "starting_structure": "a calculated one from the Alexandria database"}, "values": {"refractive_index_at_long_wavelengths": 1.4, "electronic_permittivity": 1.95, "refractive_index_at_589_nm": 1.4, "abbe_number": 78, "onset_of_direct_absorption_at_1_per_μm_eV": 8.24, "onset_above_band_gap_eV": 0.76, "onset_of_direct_absorption_at_10_per_μm_eV": 9.14, "direct_absorption_at_589_nm_per_μm": 0, "efficiency_of_an_ideal_solar_cell_0.5_μm_thick_by_direct_absorption_percent": 0.0}, "ground_state": {"method": "r²SCAN", "program": "dft", "energy_above_hull_meV_per_atom": 111, "magnetic_order": "none"}, "notes_on_the_results": {"notes": ["Every transition is moved up by 1.29 eV, which makes the least direct gap 8.24 eV, as in HSE06. The band gap in HSE06 is 7.48 eV, and without phonons nothing is absorbed between the two.", "The transition across r²SCAN's least direct gap, at a point near k = (0.29, 0.29, 0), is weak: its Kane energy 2|p|²/m is 0.23 eV, as a mean over polarisations. The first transition at that point whose mean Kane energy is 1 eV or more lies 1.12 eV higher.", "Up to 15 eV, the mean ε₂, smoothed by 0.1 eV, has 5 peaks, of which the lowest in energy and the most prominent are 2.6 at 9.9 eV, 2.1 at 10.6 eV, 4.3 at 11.7 eV and 1.1 at 12.8 eV.", "Spin–orbit coupling, which is left out, narrows the least direct gap by 0.12 eV, and may move the onsets by as much."]}, "run_times": {"this_property": ["HSE06 single point with band energies (8 atoms, 3×3×3 k-mesh, bands at 4 k-points): 13 s on 16 vCPUs (Intel Xeon).", "r²SCAN single point with independent-particle optics (8 atoms, 5×5×5 k-mesh, 88 bands, k·p interpolation between the k-points): 25 s on 4 vCPUs (Intel Xeon).", "r²SCAN single point with independent-particle optics (8 atoms, 5×5×5 k-mesh, 1 k-point for the optics, 37 empty bands): 10 s on 4 vCPUs (Intel Xeon).", "Together these used 5.8 vCPU-minutes."]}}